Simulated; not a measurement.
{"formula": "YTi2TaO8", "space_group": "C2/m", "property": "band gap", "method": {"name": "HSE06, without phonons or spin–orbit coupling, but for the values that name the coupling", "program": "our DFT code", "known_error": "In our tests on 25 oxides of early transition metals to which it gave 2 to 4 eV, HSE06 missed the measured gap, mostly an edge of absorption, by 0.4 eV on average, and was usually too wide."}, "notes": ["The change that spin–orbit coupling makes to the gap is from HSE06 made self-consistent with it.", "Coordinates of k are in the reciprocal axes of the conventional cell."], "structure": {"cell": {"a": 6.847, "b": 6.554, "c": 6.383, "beta": 91.8}, "sites": [["Y", "2a", 0, 0, 0], ["Ti", "4i", 0.4675, 0, 0.7521], ["Ta", "2c", 0, 0, 0.5], ["O", "4i", 0.296, 0, 0.5141], ["O", "4i", 0.3232, 0, 0.9866], ["O", "8j", 0.001, 0.2073, 0.7235]], "relaxed_in": "r²SCAN", "starting_structure": "a calculated one from the Alexandria database"}, "values": {"band_gap_eV": 3.95, "gap_type": "indirect", "valence_top_at": "Γ", "conduction_bottom_at": "zone-boundary point k = (0.5, 0.5, 0)", "least_direct_gap_eV": 4.13, "least_direct_gap_at": "Γ", "band_gap_with_spin_orbit_eV": 3.95, "least_direct_gap_with_spin_orbit_eV": 4.13}, "ground_state": {"method": "r²SCAN", "program": "our DFT code", "energy_above_hull_meV_per_atom": 98, "band_gap_eV": 2.8, "band_gap_with_spin_orbit_eV": 2.8, "magnetic_order": "none"}, "repeats": [{"of": "relaxation and ground state", "report": ["VASP relaxed YTi₂TaO₈ again in r²SCAN, from our DFT code's structure but with its own starting spins, with VASP's own PAW files and energies of the elements. Our DFT code's values are in brackets.", "It has space group C2/m, with a = 6.851 Å (6.847 Å), b = 6.553 Å (6.554 Å), c = 6.385 Å (6.383 Å), β = 91.86° (91.80°), and no atom shifted by more than 0.004 Å within the cell.", "Formation energy: −3.360 eV per atom (−3.349).", "Volume: 11.94 Å³ per atom (11.93).", "Gap in HSE06: 3.95 eV (3.95).", "Gap in r²SCAN: 2.80 eV (2.80).", "For the gap, VASP ran HSE06 on a coarse k-mesh. Its gap is corrected by the change in our DFT code's from that mesh to the ground state's, which is under 0.01 eV."], "run_times": {"this_calculation": ["The learned potential PET-OMat, finite-difference Hessian to precondition DFT's relaxation (12 atoms): 12 s on 4 vCPUs (AMD EPYC).", "Our DFT code, HSE06 single point with band energies (12 atoms, 18 k-points, bands at 2 k-points): 8 s on 16 vCPUs (AMD EPYC)."]}}], "run_times": {"this_property": ["Our DFT code, HSE06 single point with band energies, 2 runs (12 atoms): 11 s (30 k-points, bands at 1 k-point) and 18 s (75 k-points, bands at 6 k-points) on 16 vCPUs (AMD EPYC).", "Our DFT code, HSE06+SOC single point with band energies (12 atoms, 30 k-points, bands at 1 k-point): 50 s on 16 vCPUs (AMD EPYC).", "Together these used 21 vCPU-minutes."]}}